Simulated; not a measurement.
{"formula": "Na2Li2NiTeO6", "space_group": "C2", "property": "Bader charges", "method": {"name": "r²SCAN+U (U = 2.4 eV on Ni), with Bader's analysis of the density", "program": "our DFT code", "known_error": "In our tests on over 100 crystals, our DFT code's and VASP's mean charges of an element differed by 0.01 e in the median, and by about 0.3 e at most, in perchlorates, where our DFT code's match a calculation with all the electrons."}, "notes": ["A Bader charge is not an oxidation state: in a salt it's usually smaller, and in an alloy it also counts how the atoms share the space.", "Our own script averages the atoms' charges, and gives any maximum of the density on a bond between two like atoms of a non-metal or metalloid to those atoms.", "The values leave out spin–orbit coupling.", "The remaining notes are on the crystal's structure and ground state.", "In our tests on oxides of divalent Mn or Ni, the gap in r²SCAN with a U was mostly too narrow, by up to 1.8 eV.", "r²SCAN+U can choose the wrong magnetic order, or give one to a crystal that really has none."], "structure": {"cell": {"a": 5.369, "b": 9.249, "c": 5.447, "beta": 112.53}, "sites": [["Na", "2a", 0, 0, 0], ["Na", "2b", 0, 0.4876, 0.5], ["Li", "2a", 0, 0.3247, 0], ["Li", "2a", 0, 0.6689, 0], ["Ni", "2b", 0, 0.1541, 0.5], ["Te", "2b", 0, 0.8203, 0.5], ["O", "4c", 0.2146, 0.8044, 0.283], ["O", "4c", 0.2204, 0.9746, 0.7215], ["O", "4c", 0.2487, 0.1813, 0.2685]], "relaxed_in": "r²SCAN+U (U = 2.4 eV on Ni)", "starting_structure": "a calculated one from the Open Quantum Materials Database"}, "values": {"mean_charges_e": {"Na": 0.86, "Li": 0.91, "Ni": 1.29, "Te": 3.34, "O": -1.36}, "mean_basin_volumes_Å3": {"Na": 7.1, "Li": 3.3, "Ni": 9.4, "Te": 8.6, "O": 14.3}}, "ground_state": {"method": "r²SCAN+U", "program": "our DFT code", "energy_above_hull_meV_per_atom": 30, "magnetic_order": "antiferromagnetic"}, "run_times": {"this_property": ["Our DFT code, r²SCAN+U single point with Bader charges (24 atoms, 144 k-points, spin-polarised): 28 s on 16 vCPUs (AMD EPYC)."]}}